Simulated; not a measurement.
{"defect": "interstitial H", "place": "1.7 Å from the electrode's outer plane at interface 1", "stack": "monoclinic HfO₂(010) between TiN(001) electrodes", "series": ["Interstitial H, in a stack of monoclinic HfO₂(010) between TiN(001) electrodes, by its depth", "Interstitials at interface 1, in a stack of monoclinic HfO₂(010) between TiN(001) electrodes, by the element", "Interstitial H at the interface, for monoclinic HfO₂ between electrodes, by the electrode"], "model": "The clean cell has 288 atoms and an area of 107 Å², with sides of 10.6 and 10.7 Å. It repeats the electrode and the oxide with no vacuum, so it's a shorted capacitor with two interfaces, whose outer planes of metal are 21.5 Å apart. The electrode is 5 atomic planes of rock-salt TiN(001). It's strained by +2.5% and −3.0% in the plane, to fit the oxide, which has r²SCAN's lattice. The oxide has its exact formula, with no further oxygen for the electrode. From interface 1 to 2, its planes of 8 cations have 12, 12, 16, 16, 16, 16, 13 and 11 O atoms before, between and after them. The electrode has drawn O outwards, so that the oxide's outer layers are rebuilt and have O vacancies of their own. The learned potential PET-MAD annealed its faces from 2200 K, with springs that kept the electrode whole and the layers from mixing. r²SCAN took the lowest of 3 such stacks, tried 14 local disturbances on it (none of the last round lowered it by over 0.06 eV), and relaxed its atoms and period. It is one model, and a real interface has many structures. ", "method": "Plane-wave PAW DFT, with waves that fade out about a cutoff of 510 eV and end at 561, a shifted 2×2×1 k-mesh and 0.2 eV of Gaussian smearing, extrapolated to none. The meta-GGA r²SCAN relaxed all the atoms. The screened hybrid HSE06, the meta-GGA LAK and the GGA PBEsol are single points on its structures. Each functional's last run had a search for lower electronic states, and a free spin unless a note says otherwise. A hybrid gives the oxide the widest gap of these, and is the least suited to the metal. The learned potential PET-MAD tried it in 14 voids of this region, and relaxed 28 more starts around the best. r²SCAN relaxed 4 of the resulting forms. Before r²SCAN's lowest form was chosen, another learned potential relaxed 64 distortions of the best so far, and r²SCAN relaxed 1 of the new forms that it gave. The lattice is the clean stack's. Every formation energy includes r²SCAN's step to a 4×4×1 mesh, which is +0.02 eV. The oxide's band edges are its bulk's in the same functional, lined up by the potential at its inner atoms. The cell is neutral, so any charge on the defect comes from the electrodes, whose Fermi level sets it. Every value is for this cell's 9.4 × 10¹³ defects per cm², with no correction to a lone defect. Inside the oxide that density favours smaller charges, lowers a positive defect's levels and raises a negative one's. No value has vibrations or temperature.", "known_errors": "Against 10 measured barriers for electrons, in stacks with stoichiometric interfaces, HSE06 was 1.34 eV off on average (42% of their size), mostly too low. That failed our check, as it did no better between like cases than predicting no change. Against 8 measured barriers for electrons, in stacks with oxidised interfaces, HSE06 was 0.80 eV off on average (25% of their size), mostly too low. That failed our check, as it did no better between like cases than predicting no change. A defect's shift of the barrier had the measured sign in 9 of 9 cases in HSE06, as a median over sites, though 7 of those medians were under 0.1 eV. No formation energy or size of a shift was checked. Where this model's barriers differ from a real gate's, a defect inside the oxide can take another charge there, and its energy differs by about its charge times that. In r²SCAN, doubling the cell's area (at one k-point) lowered the formation energies of charged defects inside the oxide by 0.07 to 0.21 eV in HfO₂ (four cases, averaging 3.5% of their mean size) and by 0.4 to 0.5 eV in SiO₂ (three, 23%). It moved two in amorphous Al₂O₃ by −0.1 and +0.7 eV, the second of which had rebuilt the small cell's glass, and two at an interface by up to 0.06 eV. A harder search, from other random starts, agreed within 0.02 eV in 22 of 23 sampled cases, and lowered one O vacancy in a glass by 1.4 eV (23%). Both used only PET-MAD. Further starts from another learned potential lowered 5 of 50 cases by over 0.1 eV, by a median of 0.4 eV (19%) and up to 4.8, and the method says whether this case had those. No search annealed, so a lower form can still be missed, above all in a glass.", "notes": ["In r²SCAN Hf131 has left its site, 2.3 Å from the electrode's outer plane at interface 1, for a place 2.6 Å away and 2.5 Å from the electrode's outer plane at interface 1. So the values are of the defect together with that rearrangement.", "The barrier's shift is this form's, and not the defect's in general. In r²SCAN another form, in which no atom has left its site, is 2.06 eV higher, and at this cell's density shifts it by −0.04 eV instead of +0.45.", "The clean oxide has filled states of its own in its gap, 0.6 eV under the Fermi level in r²SCAN."], "conventions": "A formation energy exchanges atoms with H₂ molecules. Edges and peaks count from the Fermi level, and the near atoms' places from the defect, with z rising through the oxide from interface 1 to 2. The barrier runs from the Fermi level to the oxide's conduction edge. The bands' shift fades towards a far electrode because the two are shorted. The barrier's shift follows that of the bands back to the nearer interface, and a positive one raises the electrode's effective work function. A peak is one in the density of Kohn–Sham states on the oxide's atoms near the defect, between −5 and +2.8 eV, and isn't a charge transition level. An orbital of both spins that lay wholly on those atoms would count as two states.", "shift_of_that_barrier_eV": {"HSE06": 0.5, "LAK": 0.47, "r²SCAN": 0.45, "PBEsol": 0.4}, "agreement_of_the_functionals": {"formation_energy": "the same sign in all, with a spread of 0.73 eV, or 50% of its mean size", "shift_of_the_barrier": "the same sign in all, with a spread of 0.10 eV, or 22% of its mean size"}, "relaxed_structure": {"r²SCAN": {"bonds_angstrom": {"H289": {"Ti103": 1.85, "Hf133": 2.06, "Hf131": 2.07, "Hf132": 2.38}}, "new_bonds_between_host_atoms_angstrom": {"N109–Hf131": 2.29, "O123–Hf131": 2.22, "O128–Hf131": 2.25, "Hf131–O151": 2.11, "Hf135–O148": 2.37, "O143–Hf153": 2.18, "O143–Hf159": 2.65}, "broken_bonds_angstrom": {"N99–Hf131": 3.74, "Ti103–O143": 3.9, "O121–Hf131": 4.75, "O127–Hf131": 4.53, "Hf131–O148": 3.6, "Hf132–O143": 3.27}, "largest_move_of_a_host_atom_angstrom": {"within 5 Å": 2.58, "beyond": 0.28}, "near_atoms_angstrom": {"H289": [0.0, 0.0, 0.0], "Ti103": [0.25, -0.1, -1.83], "Hf133": [0.19, -1.91, 0.75], "Hf131": [0.73, 1.79, 0.74], "O143": [0.62, -0.07, 2.05], "Hf132": [-2.28, 0.31, 0.6], "N97": [-1.88, 0.3, -1.63], "O122": [-1.84, -1.73, 0.37], "N109": [0.55, 1.96, -1.54], "O128": [-1.45, 2.19, 0.37], "N100": [-0.03, -2.18, -1.61], "N99": [2.28, -0.53, -1.74], "O139": [2.65, 1.56, 0.4], "Ti104": [-2.16, -1.83, -1.73], "O147": [-2.1, 0.25, 2.63], "Ti114": [-1.58, 2.41, -1.77], "O121": [2.06, -2.76, 0.47]}}}, "other_minima_without_the_electronic_search": {"r²SCAN": [{"eV_higher": 1.24, "bonded_to": "three Hf and one Ti"}, {"eV_higher": 2.06, "bonded_to": "one N"}, {"eV_higher": 2.13, "bonded_to": "one N"}]}, "electrons": {"HSE06": {"oxide_edges_nearest_the_defect_in_the_clean_stack_eV": {"valence": -4.67}, "those_edges_as_the_layer_of_defects_shifts_them_eV": {"valence": -4.41, "conduction": 1.28}, "peaks_that_it_adds_in_that_gap": "none found", "bader_electrons_gained_by_the_electrode": -0.38, "bader_charges": {"H289": -0.64, "Ti103": 1.8, "Hf133": 2.63, "Hf131": 2.64, "Hf132": 2.62}, "their_changes_from_the_clean_stack": {"Ti103": -0.06, "Hf133": 0.05, "Hf131": 0.08, "Hf132": -0.08}, "spin_on_the_near_atoms_muB": 0.0, "shift_of_the_oxide's_bands_eV_by_distance_from_that_interface": {"5 Å": 0.29, "8 Å": 0.33, "11 Å": 0.27, "14 Å": 0.19, "17 Å": 0.12}}, "LAK": {"oxide_edges_nearest_the_defect_in_the_clean_stack_eV": {"valence": -3.98}, "those_edges_as_the_layer_of_defects_shifts_them_eV": {"valence": -3.73, "conduction": 1.08}, "peaks_that_it_adds_in_that_gap": [{"eV": 0.83, "state": "empty", "states_on_the_near_atoms": 0.4, "mostly_on": ["H289", "Hf131", "Hf132", "Hf133"]}], "bader_electrons_gained_by_the_electrode": -0.41, "bader_charges": {"H289": -0.68, "Ti103": 1.84, "Hf133": 2.64, "Hf131": 2.65, "Hf132": 2.63}, "their_changes_from_the_clean_stack": {"Ti103": -0.04, "Hf133": 0.04, "Hf131": 0.07, "Hf132": -0.08}, "spin_on_the_near_atoms_muB": 0.0, "shift_of_the_oxide's_bands_eV_by_distance_from_that_interface": {"5 Å": 0.27, "8 Å": 0.31, "11 Å": 0.26, "14 Å": 0.18, "17 Å": 0.11}}, "r²SCAN": {"oxide_edges_nearest_the_defect_in_the_clean_stack_eV": {"valence": -3.81}, "those_edges_as_the_layer_of_defects_shifts_them_eV": {"valence": -3.57}, "peaks_that_it_adds_in_that_gap": "none found", "bader_electrons_gained_by_the_electrode": -0.36, "bader_charges": {"H289": -0.64, "Ti103": 1.77, "Hf133": 2.58, "Hf131": 2.59, "Hf132": 2.58}, "their_changes_from_the_clean_stack": {"Ti103": -0.05, "Hf133": 0.05, "Hf131": 0.08, "Hf132": -0.08}, "spin_on_the_near_atoms_muB": 0.0, "shift_of_the_oxide's_bands_eV_by_distance_from_that_interface": {"5 Å": 0.26, "8 Å": 0.3, "11 Å": 0.25, "14 Å": 0.17, "17 Å": 0.11}}, "PBEsol": {"oxide_edges_nearest_the_defect_in_the_clean_stack_eV": {"valence": -3.33}, "those_edges_as_the_layer_of_defects_shifts_them_eV": {"valence": -3.11, "conduction": 0.87}, "peaks_that_it_adds_in_that_gap": [{"eV": -2.82, "state": "filled", "states_on_the_near_atoms": 0.4, "mostly_on": ["O143", "O147", "H289", "O122"]}], "bader_electrons_gained_by_the_electrode": -0.31, "bader_charges": {"H289": -0.59, "Ti103": 1.66, "Hf133": 2.46, "Hf131": 2.47, "Hf132": 2.46}, "their_changes_from_the_clean_stack": {"Ti103": -0.06, "Hf133": 0.05, "Hf131": 0.07, "Hf132": -0.08}, "spin_on_the_near_atoms_muB": 0.0, "shift_of_the_oxide's_bands_eV_by_distance_from_that_interface": {"5 Å": 0.23, "8 Å": 0.26, "11 Å": 0.22, "14 Å": 0.14, "17 Å": 0.09}}}, "run_times": ["survey of an interstitial's places with the learned potential PET-MAD (289 atoms): 137 s on 16 vCPUs (Intel Xeon).", "search of the defect's forms with the learned potential PET-MAD (289 atoms): 266 s on 16 vCPUs (AMD EPYC).", "relaxation with r²SCAN, 7 runs (288 to 289 atoms): 193 to 1,162 s each on 16 vCPUs (AMD EPYC, Intel Xeon).", "single point with r²SCAN, 4 runs (288 to 289 atoms): 341 to 1,858 s each on 32 vCPUs (AMD EPYC).", "relaxations with a learned potential, and not DFT (289 atoms): 15 s on one shared H100.", "single point with HSE06, 2 runs (288 to 289 atoms): 215 to 251 s each on one H200.", "single point with LAK, 2 runs (288 to 289 atoms): 1,003 to 1,618 s each on 32 vCPUs (AMD EPYC, Intel Xeon).", "single point with PBEsol, 2 runs (288 to 289 atoms): 452 to 1,044 s each on 32 vCPUs (AMD EPYC)."]}